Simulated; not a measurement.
{"formula": "AuTe2Cl", "space_group": "Cmcm", "property": "Seebeck coefficient against doping and temperature", "of": {"carriers": "electrons"}, "method": {"name": "Boltzmann equation at a constant relaxation time, on HSE06's bands with spin–orbit coupling, as our own script fitted them to its levels and r²SCAN's", "program": "The DFT code and BoltzTraP2 26.3.1", "known_error": "In our tests on five undoped semimetals at 300 K, it had the wrong sign in two, and missed the measured coefficients by 8 to 79 μV/K, while it gave another, Fe₂VAl, a false gap of about 1 eV. In later tests with the DFT code on ScAs and WSi₂, whose bands overlap by over 1 eV, it had the right signs, and missed their small coefficients by up to 7 μV/K. Our only test on a doped crystal whose bands overlap by over 0.1 eV in r²SCAN was Cu₃SbSe₄, which is really a semiconductor, and there it missed measured coefficients by up to 370 μV/K. Our checks add no k-points between the lines that a note describes, so a value can occasionally be off by several times what they show, above all where many bands cross near an edge, as in a supercell."}, "notes": ["Each mass is that of one parabolic band with as many electrons and the same conductivity or Seebeck coefficient. Those are of the electrons alone, and count the undoped crystal's own among them.", "While one sign of carrier conducts, the coefficient depends on how the relaxation time changes with energy, and not on its length. The second set of values has scattering in proportion to the density of states, which in doped crystals missed measurements by more, nearly always falling short, and sometimes had the wrong sign. Among undoped semimetals it had the measured sign in CoSi, NbP, NbAs, TaAs and ScAs, but on r²SCAN's bands not in Fe₂VAl.", "Doping only moves the Fermi level in the static crystal's bands, which is crude at 10²¹ per cm³. Phonon drag and polarons are left out, and whether the crystal can be so doped or so heated isn't calculated."], "caution": "Some of these results are doubtful; see the notes after them.", "structure": {"cell": {"a": 4.046, "b": 11.982, "c": 8.803}, "sites": [["Au", "4c", 0, 0.088, 0.25], ["Te", "8f", 0, 0.3898, 0.551], ["Cl", "4c", 0, 0.8373, 0.25]], "relaxed_in": "r²SCAN+rVV10", "starting_structure": "a measured one from the Crystallography Open Database"}, "values": {"net_doping_per_cm3": [1e+18, 1e+19, 1e+20, 1e+21], "seebeck_coefficient_microvolt_per_K": {"300 K": [6, 4, -8, -56], "600 K": [8, 6, -20, -92], "900 K": [2, -1, -27, -110]}, "seebeck_coefficient_with_scattering_by_density_of_states_microvolt_per_K": {"300 K": [77, 76, 50, -7], "600 K": [78, 80, 85, -5], "900 K": [70, 72, 81, 23]}, "seebeck_coefficient_by_axis_microvolt_per_K": {"a": {"300 K": [29, 29, 31, -70], "600 K": [41, 40, 30, -100], "900 K": [38, 37, 22, -105]}, "b": {"300 K": [null, null, -109, -43], "600 K": [null, null, -172, -79], "900 K": [null, null, -205, -107]}, "c": {"300 K": [-51, -53, -62, -47], "600 K": [-62, -67, -93, -86], "900 K": [-68, -72, -103, -114]}}, "conductivity_over_relaxation_time_1e18_per_ohm_m_s": {"300 K": [21, 20, 21, 62], "600 K": [24, 24, 24, 61], "900 K": [29, 29, 29, 61]}, "conductivity_over_relaxation_time_by_axis_1e18_per_ohm_m_s": {"a": {"300 K": [44, 44, 37, 75], "600 K": [50, 49, 43, 76], "900 K": [59, 58, 54, 80]}, "b": {"300 K": [null, null, 1.3, 7.8], "600 K": [null, null, 1.4, 7.4], "900 K": [null, null, 1.6, 6.8]}, "c": {"300 K": [17, 17, 24, 100], "600 K": [21, 21, 26, 100], "900 K": [27, 27, 31, 97]}}, "undoped_seebeck_coefficient_microvolt_per_K": {"300 K": 6, "600 K": 8, "900 K": 2}, "undoped_seebeck_coefficient_with_scattering_by_density_of_states_microvolt_per_K": {"300 K": 77, "600 K": 78, "900 K": 70}, "undoped_seebeck_coefficient_by_axis_microvolt_per_K": {"a": {"300 K": 29, "600 K": 41, "900 K": 38}, "b": {"300 K": null, "600 K": null, "900 K": null}, "c": {"300 K": -50, "600 K": -62, "900 K": -68}}, "undoped_conductivity_over_relaxation_time_1e18_per_ohm_m_s": {"300 K": 21, "600 K": 24, "900 K": 29}, "undoped_conductivity_over_relaxation_time_by_axis_1e18_per_ohm_m_s": {"a": {"300 K": 45, "600 K": 50, "900 K": 59}, "b": {"300 K": null, "600 K": null, "900 K": null}, "c": {"300 K": 17, "600 K": 21, "900 K": 27}}, "undoped_carriers_of_each_sign_per_cm3": {"300 K": 5.7e+19, "600 K": 8e+19, "900 K": 1.1e+20}, "fermi_level_above_the_conduction_band_bottom_eV": {"300 K": [0.04, 0.05, 0.09, 0.29], "600 K": [0.02, 0.03, 0.07, 0.27], "900 K": [-0.01, 0.0, 0.04, 0.25]}, "conductivity_mass_in_electron_masses": {"300 K": [0.37, 0.37, 0.39, 0.46], "600 K": [0.41, 0.41, 0.42, 0.47], "900 K": [0.44, 0.44, 0.44, 0.49]}, "seebeck_mass_in_electron_masses": {"300 K": [0.98, 0.98, 0.98, 1.9], "600 K": [1.1, 1.1, 1.2, 1.8], "900 K": [1.3, 1.3, 1.4, 1.7]}, "highest_power_factor_over_relaxation_time_1e10_W_per_m_K2_s": {"300 K": 19, "600 K": 51, "900 K": 74}, "doping_at_that_power_factor_per_cm3": {"300 K": 1e+21, "600 K": 1e+21, "900 K": 1e+21}, "seebeck_coefficient_at_that_power_factor_microvolt_per_K": {"300 K": -56, "600 K": -92, "900 K": -110}, "overlap_of_these_bands_eV": 0.21}, "ground_state": {"method": "r²SCAN+rVV10", "program": "dft", "energy_above_hull_meV_per_atom": 0, "magnetic_order": "none"}, "notes_on_the_results": {"notes": ["The bands are r²SCAN's, corrected by a fit to HSE06's own levels at 53 k-points. Near the edges the fit misses a point that is left out of it by about 9 meV, on average.", "The bands have an overlap of 0.21 eV, against an overlap of 0.27 eV in r²SCAN with spin–orbit coupling. A narrow gap or an overlap can change much with the method, and these results with it. HSE06 was made self-consistent on a thin k-mesh, which can widen a narrow gap by about 0.05 eV.", "Within 0.3 eV of their bottom, the conduction bands have minima at a point near k = (0.55, 0.01, 0) (2 valleys), at a point near k = (0.19, 1, 0.5) (2 valleys, 0.10 eV higher) and at a point near k = (0, 0.6, 0) (one valley, 0.26 eV higher). Here k is in the reciprocal axes of the conventional cell. Valleys with a barrier of under 15 meV between them count as one. Where two bands cross, the interpolation can make the crossing look like a valley.", "The sums count the calculated bands' states within 1.2 eV of the band edges, with BoltzTraP2's limit on the Fermi function's argument (fd._FD_XMAX) set to 60. For the second set, our script finds the mean squared velocity at each energy in bins of 0.005 meV, on up to eight randomly shifted k-meshes.", "BoltzTraP2 interpolated the bands from 2,408 k-points that symmetry leaves distinct, and misses further points near the edges by about 1 meV. The crystal's lattice planes lie up to 8.8 Å apart, so each k-point near a band edge was put on a line of 16 across the zone, at right angles to those planes. As a check, the sums were repeated with lines of half as many, and with a Fourier series that is smoother from one line to the next, and on a coarser mesh of the interpolated bands, each time with other random shifts. That changes the given tables of Seebeck coefficients and conductivities by 3% or less, with a coefficient's size taken as at least 86 μV/K and at most 500. The values along an axis are null wherever it conducts under 2% as well as the best, since the fit's errors of a few meV can exceed the bands' own dispersion along it.", "If the real crystal has a gap, even HSE06 may leave it too narrow or closed, since the structure was relaxed without one, which can move the bonds that set it.", "The undoped crystal's own electrons and holes change the coefficient by 10 μV/K or more up to 10²⁰ per cm³ at 300 K, up to 10²⁰ at 600 K and up to 10²¹ at 900 K, and the second set's often at heavier doping and lower temperature too. Those values, of which some even have their sign reversed, hang on the overlap, and on giving electrons and holes the same relaxation time.", "The undoped values hang on the overlap, and the coefficient above all on the assumption that electrons and holes have the same relaxation time.", "The values without an axis are for grains of all orientations side by side. It can conduct under 5% as well along b as it does at best, so the coefficient there is of little use, and a few carriers of the other sign can set it.", "The highest power factor is sought among the dopings of 10¹⁷ to 10²¹ per cm³ that give the coefficient the carriers' own sign, and leave the Fermi level within 0.5 eV of the overlap. At 300, 600 and 900 K it is still rising at one of those limits. At 300 and 600 K its coefficient is under 100 μV/K in size, so the carriers' own conduction of heat would leave a poor thermoelectric.", "The remaining notes are on the crystal's structure and ground state.", "Learned potentials relaxed some other structures of this formula and put them higher, and DFT didn't calculate them, so one may still be lower."]}, "run_times": {"this_property": ["r²SCAN single point, 2 runs (8 atoms): 8 s (48 k-points) and 21 s (432 k-points) on 4 vCPUs (AMD EPYC).", "r²SCAN single point with band energies, 2 runs (8 atoms, 240 k-points): 13 s (bands at 553 k-points) and 14 s (bands at 187 k-points) on 16 vCPUs (AMD EPYC).", "r²SCAN single point with band energies, 2 runs (8 atoms, 240 k-points): 15 s (bands at 7 k-points) and 17 s (bands at 14 k-points) on 4 vCPUs (AMD EPYC).", "r²SCAN+SOC single point with band energies, 11 runs (8 atoms, 240 k-points): from 14 s (bands at 4 k-points) to 39 s (bands at 124 k-points) on 16 vCPUs (AMD EPYC), summing to 5.3 min.", "Gaussian-process model of a hybrid's correction to the bands, 4 runs: 1 to 2 s each on 4 vCPUs (AMD EPYC), summing to 7 s.", "HSE06+SOC single point with band energies, 3 runs (8 atoms, 24 k-points, light settings): from 85 s (bands at 12 k-points) to 1.7 min (bands at 18 k-points) on 16 vCPUs (AMD EPYC), summing to 4.5 min.", "r²SCAN+SOC single point with band energies, 14 runs (8 atoms, 240 k-points): from 30 s to 86 s (both of those: bands at 120 k-points) on 16 vCPUs (Intel Xeon), summing to 15 min.", "BoltzTraP2, band interpolation and Boltzmann transport, 3 runs (8 atoms, 5 bands): from 2.0 min (2,213 irreducible k-points) to 2.1 min (2,408 irreducible k-points) on 16 vCPUs, summing to 6.2 min.", "BoltzTraP2, band interpolation and Boltzmann transport (8 atoms, 5 bands, 2,408 irreducible k-points): 71 s on 4 vCPUs (Intel Xeon).", "BoltzTraP2, band interpolation and search for valleys (8 atoms, 5 bands, 743 irreducible k-points): 35 s on 4 vCPUs (AMD EPYC).", "Together these used 8.6 vCPU-hours."]}}